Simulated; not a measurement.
{"material": "amorphous SiO₂/largely crystalline HfO₂ with an oxide layer of 50% Mg and 50% Sc", "family": "dipole layers between amorphous silica and largely crystalline hafnia", "design": {"dopant": "Sc", "codopant": "Mg", "share": 50}, "added_cations_1e14_per_cm2": {"Mg": 3.63, "Sc": 3.63}, "method": "Learned potentials made this structure. NEP89 quenched the two films, and PET-MAD relaxed them, and then, with every mass set to 25 u, melted the middle of the stack at 5000 K, held it at 3200 K for 4.5 ps, cooled it to 1400 K in 9 ps and then to 100 K, and relaxed it. r²SCAN at 500 eV (PAW, Γ point, dipole correction) then relaxed it for up to 12 steps, towards 0.12 eV/Å. Atoms tagged 0 stayed where the potentials put them, and those tagged 2 moved as one body. The undoped stacks' and crystalline oxides' values were calculated beforehand in the DFT code, with the same PAW files. A threshold shift is the vacuum step of a blank, which is the same stack with a layer of HfO₂, less this stack's.", "check_against_measurements": "This method missed its check: for six elements, differences between mean shifts were 0.32 V off, where 0.25 was allowed and predicting no change gives 0.44. That supports a large change's direction, and not its size. The other quantities are unchecked. Measured with Sc alone, in other stacks: −0.05 V for a whole film of its oxide, with fixed charge taken out (Adachi et al., ECS Transactions 11(4), 157, 2007).", "limits": "There is no silicon channel, gate metal or fixed charge, and the layer was put at the interface by hand. The potentials have no explicit long-range electrostatics. PET-MAD's energies favour large dipoles more than r²SCAN's do, so it probably exaggerates differences between layers. The slab's free faces can set its gap. The melt's height is fixed by an assumed volume for each oxide, which the added thickness mostly repeats.", "note": "This is one small glass. Its step scatters from glass to glass by 0.6 to 1.2 V, depending on the layer, so only the mean of many is a prediction. A state's shares are as the DFT code divides it among the atoms, and another division would give other shares.", "zero_of_the_shifts": "The blank only adds HfO₂ to HfO₂, which should shift nothing, yet its vacuum step lies 0.26 ± 0.05 V from that of the stack with no layer, for an unknown cause. So the zero of these shifts is unsure by about that much, and those from the blank were mostly more negative than the measured ones.", "threshold_shift_of_all_cells_V": {"mean": -0.277, "standard_error": 0.072, "cells": 128, "mean_from_the_stack_with_no_layer": -0.012}, "r2SCAN": {"vacuum_step_hafnia_less_silica_eV": -2.06, "slab_gap_eV": 3.421, "highest_filled_state_shares": {"O": 0.94, "Si": 0.04, "Hf": 0.0, "Sc": 0.0, "Mg": 0.01}, "lowest_empty_state_shares": {"O": 0.4, "Si": 0.0, "Hf": 0.57, "Sc": 0.02, "Mg": 0.02}, "threshold_shift_V": 0.831, "largest_force_left_eV_per_angstrom": 0.066, "dopants": {"Mg": {"effective_coordination_number": 4.13, "oxygen_bond_angstrom": 2.008, "share_of_its_oxygens_on_Si": 0.29, "share_of_its_oxygens_on_Hf": 0.71}, "Sc": {"effective_coordination_number": 4.9, "oxygen_bond_angstrom": 2.087, "share_of_its_oxygens_on_Si": 0.0, "share_of_its_oxygens_on_Hf": 0.95}}, "Si_O_Si_bridges": 45, "oxygens_on_one_Si": 6, "O_O_bonds": 0}, "structure_from_the_learned_potentials": {"cell_angstrom": [10.5, 10.5, 29.0], "elements": "O Si O O Si Si O O O O O Si O Si O Si O O Si O O O O Si Si O Si O Si O Si O O O Si Si O O Si O O O Si O Si O Si Si Si O O O Si Si O O O Si O O O O O O O Si O O O O O O O O O Hf Hf O O O O O O O O Hf O O O O O O O Hf O O O O O O Hf Hf O O O O Hf O Hf Hf O O O Hf Hf O O O O Hf O O O Hf O Hf O O O Hf Hf Hf O Hf O Hf O Hf Hf Hf Hf O O Hf O O Sc Sc Mg O Mg Sc O O O O O Sc Mg O Mg O", "tags": "100000110010011000101101101111001010101110010001001100001110001000001010212211122222122112221212211112211111122111121221112122222222221111221111111111111111111111", "positions_angstrom": [[8.412, 9.432, 9.886], [5.124, 1.172, 6.489], [5.323, 3.706, 8.827], [8.865, 1.651, 6.192], [7.66, 2.62, 6.711], [10.136, 1.412, 7.162], [7.284, 1.538, 12.954], [3.637, 0.545, 10.541], [8.237, 4.099, 6.458], [4.528, 6.225, 8.833], [9.023, 7.197, 14.87], [8.641, 9.618, 8.319], [7.549, 8.554, 5.467], [3.384, 1.187, 12.002], [3.278, 2.802, 12.053], [0.167, 6.698, 8.853], [8.772, 8.165, 7.617], [3.753, 8.69, 9.294], [2.837, 9.954, 9.656], [9.89, 0.076, 8.04], [9.738, 3.576, 10.668], [4.752, 0.862, 12.808], [0.75, 8.021, 8.057], [9.602, 7.087, 11.843], [0.742, 0.08, 11.459], [2.434, 0.303, 8.353], [7.288, 8.736, 10.832], [8.108, 7.691, 11.773], [2.429, 3.804, 11.115], [3.463, 4.726, 10.344], [5.025, 7.752, 8.878], [9.002, 6.321, 5.648], [6.117, 1.761, 10.559], [10.246, 2.674, 8.191], [10.123, 8.398, 14.413], [6.013, 2.256, 9.024], [0.026, 7.847, 12.928], [3.163, 4.462, 7.43], [0.181, 2.616, 9.742], [1.274, 4.476, 12.044], [6.507, 9.845, 11.667], [3.552, 1.296, 6.109], [1.809, 5.321, 7.127], [9.97, 10.318, 12.316], [9.44, 5.14, 6.677], [1.423, 5.681, 8.68], [2.34, 0.419, 6.743], [10.177, 4.108, 12.141], [8.935, 7.883, 6.008], [7.305, 10.165, 7.594], [1.543, 9.482, 10.532], [0.87, 8.408, 15.404], [4.047, 4.688, 8.822], [1.264, 8.144, 6.508], [5.156, 1.198, 8.127], [0.493, 4.634, 6.407], [6.226, 7.906, 9.946], [6.222, 0.924, 11.991], [0.201, 1.16, 10.361], [9.471, 5.82, 8.154], [0.996, 1.225, 6.337], [10.416, 8.448, 5.604], [9.426, 5.555, 12.487], [2.024, 6.709, 6.261], [6.22, 2.295, 5.999], [6.49, 9.203, 6.546], [7.465, 2.416, 8.315], [5.609, 8.139, 7.402], [10.294, 6.992, 10.389], [2.268, 9.375, 6.22], [1.717, 3.073, 9.862], [5.518, 10.246, 5.812], [4.421, 5.058, 23.483], [10.404, 4.536, 15.95], [6.906, 10.307, 21.715], [8.381, 3.308, 23.102], [6.928, 5.104, 18.216], [5.311, 8.54, 19.884], [7.827, 1.7, 16.14], [1.656, 3.304, 21.716], [4.423, 8.556, 23.479], [6.903, 3.309, 21.719], [9.628, 3.316, 21.515], [4.424, 1.557, 23.48], [0.299, 6.696, 18.11], [5.791, 5.058, 22.01], [4.381, 10.31, 21.522], [5.71, 1.833, 19.747], [2.369, 6.466, 16.706], [1.656, 6.804, 21.718], [1.981, 1.552, 23.53], [9.676, 1.56, 23.468], [9.987, 9.254, 17.625], [0.542, 5.055, 22.001], [7.675, 7.086, 18.003], [7.235, 8.559, 23.53], [1.98, 5.052, 23.531], [3.051, 1.675, 19.417], [5.248, 3.488, 17.634], [7.56, 5.191, 16.163], [1.364, 1.734, 18.177], [0.545, 8.554, 21.999], [4.377, 6.81, 21.524], [2.94, 4.942, 19.189], [8.219, 8.702, 19.897], [2.926, 8.204, 18.97], [6.432, 1.623, 17.806], [10.38, 1.368, 16.786], [4.152, 6.685, 15.901], [0.546, 1.554, 21.998], [7.236, 1.557, 23.529], [0.15, 1.38, 19.827], [5.078, 1.378, 15.967], [9.59, 10.11, 19.474], [4.146, 3.379, 19.48], [1.981, 8.556, 23.53], [2.466, 3.062, 16.969], [6.905, 6.807, 21.72], [1.658, 10.305, 21.713], [1.511, 8.338, 17.325], [0.129, 3.503, 18.369], [4.233, 4.844, 15.068], [9.674, 5.06, 23.475], [7.367, 7.239, 15.977], [9.676, 8.556, 23.471], [8.382, 6.806, 23.103], [4.376, 3.313, 21.524], [9.628, 6.808, 21.514], [7.234, 5.057, 23.533], [3.126, 3.303, 23.108], [8.382, 10.306, 23.1], [5.793, 1.557, 22.008], [9.632, 10.308, 21.514], [3.128, 10.304, 23.106], [0.321, 8.558, 19.961], [4.15, 3.141, 15.994], [7.793, 3.195, 18.247], [9.302, 7.086, 19.383], [3.128, 6.804, 23.108], [5.794, 8.558, 22.008], [3.78, 10.009, 19.34], [8.503, 5.245, 19.549], [5.602, 5.01, 19.843], [8.865, 0.002, 16.426], [7.137, 9.254, 16.521], [1.934, 0.647, 12.486], [9.293, 3.116, 16.733], [4.144, 6.686, 19.416], [6.77, 9.009, 18.626], [7.962, 0.393, 18.449], [9.098, 1.252, 13.212], [1.194, 5.002, 17.425], [9.713, 3.22, 13.391], [5.234, 6.406, 17.534], [5.697, 7.71, 15.001], [2.053, 10.32, 17.993], [5.209, 10.299, 17.956], [5.126, 9.765, 15.897], [9.268, 5.182, 14.551], [3.545, 8.697, 16.197], [9.152, 3.371, 19.655], [9.273, 9.787, 14.634]]}, "structure_after_r2SCAN": {"cell_angstrom": [10.5, 10.5, 29.0], "elements": "O Si O O Si Si O O O O O Si O Si O Si O O Si O O O O Si Si O Si O Si O Si O O O Si Si O O Si O O O Si O Si O Si Si Si O O O Si Si O O O Si O O O O O O O Si O O O O O O O O O Hf Hf O O O O O O O O Hf O O O O O O O Hf O O O O O O Hf Hf O O O O Hf O Hf Hf O O O Hf Hf O O O O Hf O O O Hf O Hf O O O Hf Hf Hf O Hf O Hf O Hf Hf Hf Hf O O Hf O O Sc Sc Mg O Mg Sc O O O O O Sc Mg O Mg O", "tags": "100000110010011000101101101111001010101110010001001100001110001000001010212211122222122112221212211112211111122111121221112122222222221111221111111111111111111111", "positions_angstrom": [[8.418, 9.428, 9.889], [5.124, 1.172, 6.489], [5.323, 3.706, 8.827], [8.865, 1.651, 6.192], [7.66, 2.62, 6.711], [10.136, 1.412, 7.162], [7.307, 1.537, 12.953], [3.664, 0.539, 10.527], [8.237, 4.099, 6.458], [4.528, 6.225, 8.833], [9.01, 7.078, 14.883], [8.641, 9.618, 8.319], [7.549, 8.554, 5.467], [3.421, 1.192, 11.978], [3.333, 2.807, 12.013], [0.167, 6.698, 8.853], [8.772, 8.165, 7.617], [3.753, 8.69, 9.294], [2.842, 9.955, 9.653], [9.89, 0.076, 8.04], [9.748, 3.589, 10.65], [4.776, 0.86, 12.794], [0.75, 8.021, 8.057], [9.594, 7.054, 11.843], [0.76, 0.089, 11.479], [2.434, 0.303, 8.353], [7.297, 8.728, 10.831], [8.106, 7.67, 11.769], [2.437, 3.789, 11.103], [3.444, 4.74, 10.334], [5.025, 7.752, 8.878], [9.002, 6.321, 5.648], [6.133, 1.757, 10.556], [10.246, 2.674, 8.191], [10.104, 8.283, 14.438], [6.013, 2.256, 9.024], [0.022, 7.786, 12.942], [3.163, 4.462, 7.43], [0.179, 2.604, 9.743], [1.282, 4.434, 12.052], [6.532, 9.841, 11.678], [3.552, 1.296, 6.109], [1.809, 5.321, 7.127], [10.023, 10.29, 12.376], [9.44, 5.14, 6.677], [1.423, 5.681, 8.68], [2.34, 0.419, 6.743], [10.179, 4.087, 12.133], [8.935, 7.883, 6.008], [7.305, 10.165, 7.594], [1.554, 9.498, 10.54], [0.847, 8.292, 15.434], [4.047, 4.688, 8.822], [1.264, 8.144, 6.508], [5.156, 1.198, 8.127], [0.493, 4.634, 6.407], [6.22, 7.91, 9.952], [6.246, 0.924, 11.988], [0.166, 1.16, 10.398], [9.471, 5.82, 8.154], [0.996, 1.225, 6.337], [10.416, 8.448, 5.604], [9.423, 5.523, 12.48], [2.024, 6.709, 6.261], [6.22, 2.295, 5.999], [6.49, 9.203, 6.546], [7.465, 2.416, 8.315], [5.609, 8.139, 7.402], [10.294, 6.982, 10.392], [2.268, 9.375, 6.22], [1.726, 3.035, 9.864], [5.518, 10.246, 5.812], [4.38, 4.92, 23.499], [10.374, 4.41, 15.962], [6.865, 10.169, 21.731], [8.34, 3.17, 23.118], [6.904, 4.972, 18.226], [5.282, 8.404, 19.907], [7.814, 1.567, 16.154], [1.615, 3.166, 21.732], [4.382, 8.418, 23.496], [6.862, 3.171, 21.736], [9.587, 3.178, 21.531], [4.383, 1.419, 23.496], [0.27, 6.557, 18.134], [5.75, 4.92, 22.026], [4.34, 10.172, 21.539], [5.683, 1.695, 19.762], [2.355, 6.345, 16.751], [1.615, 6.666, 21.735], [1.94, 1.414, 23.546], [9.635, 1.422, 23.484], [9.952, 9.118, 17.65], [0.501, 4.917, 22.018], [7.645, 6.955, 18.014], [7.194, 8.421, 23.547], [1.94, 4.914, 23.548], [3.023, 1.539, 19.442], [5.222, 3.347, 17.638], [7.549, 5.065, 16.171], [1.346, 1.603, 18.192], [0.504, 8.416, 22.015], [4.336, 6.672, 21.54], [2.927, 4.799, 19.212], [8.185, 8.57, 19.919], [2.905, 8.07, 18.996], [6.408, 1.491, 17.811], [10.367, 1.235, 16.797], [4.123, 6.552, 15.917], [0.505, 1.416, 22.014], [7.195, 1.419, 23.546], [0.121, 1.249, 19.843], [5.071, 1.23, 15.995], [9.554, 9.98, 19.494], [4.134, 3.24, 19.489], [1.94, 8.418, 23.546], [2.455, 2.927, 16.992], [6.864, 6.669, 21.736], [1.617, 10.167, 21.729], [1.481, 8.206, 17.365], [0.11, 3.37, 18.38], [4.222, 4.706, 15.124], [9.633, 4.922, 23.492], [7.347, 7.11, 15.987], [9.635, 8.418, 23.487], [8.341, 6.668, 23.119], [4.335, 3.175, 21.541], [9.588, 6.67, 21.53], [7.193, 4.919, 23.549], [3.086, 3.165, 23.125], [8.341, 10.168, 23.116], [5.752, 1.419, 22.024], [9.591, 10.17, 21.53], [3.087, 10.166, 23.122], [0.287, 8.426, 19.974], [4.125, 2.987, 15.994], [7.765, 3.063, 18.257], [9.263, 6.956, 19.393], [3.087, 6.666, 23.125], [5.753, 8.42, 22.024], [3.755, 9.881, 19.355], [8.485, 5.107, 19.553], [5.583, 4.872, 19.859], [8.842, -0.132, 16.446], [7.117, 9.121, 16.538], [1.968, 0.679, 12.476], [9.272, 2.984, 16.751], [4.11, 6.546, 19.425], [6.738, 8.871, 18.648], [7.937, 0.265, 18.462], [9.112, 1.225, 13.233], [1.173, 4.873, 17.428], [9.719, 3.19, 13.379], [5.206, 6.268, 17.545], [5.674, 7.572, 15.026], [2.025, 10.183, 18.024], [5.184, 10.159, 17.981], [5.101, 9.621, 15.929], [9.232, 5.055, 14.563], [3.523, 8.565, 16.24], [9.135, 3.235, 19.662], [9.241, 9.66, 14.653]]}, "run_times": ["melt and quench of 2 cells with the learned potential PET-MAD, 64 runs (162 atoms): 2,001 to 4,975 s each on 4 vCPUs (AMD EPYC, Intel Xeon).", "r²SCAN relaxation, 128 runs (162 atoms): 108 to 693 s each on 16 vCPUs (AMD EPYC, Intel Xeon).", "HSE06 single point, 4 runs (162 atoms): 415 to 692 s each on 16 vCPUs (AMD EPYC)."]}